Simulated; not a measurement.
{"film": "amorphous In–Zn oxide (In:Zn = 2:1)", "defect": "an oxygen vacancy", "method": "Plane-wave PAW DFT in VASP 6.6.1, with the potentials In_d, Ga_d_GW, Zn, O and H, at 450 eV, in a periodic amorphous cell of about 72 metal atoms, made self-consistent at the one k-point (¼, ¼, ¼). Each run begins with a rough one in PBEsol, which in a charged cell gives a BRMIX warning, as it starts from neutral atoms. Every run is a single point at a structure that r²SCAN relaxed in our DFT code, in a cell that a learned potential had quenched. A defect's structure is a minimum from a search about one site. It needn't be the lowest there, nor its charge the stable one. The cell has one defect for about 100 O, and a uniform background cancels any charge. Its O are matched to the perfect film's by the least movement, which also names any vacant site, and a distance from the defect is from the nearest of that site and its H. r²SCAN and LAK are meta-GGAs, and HSE06 is a screened hybrid. A quadrupole coupling, as NMR sees it, is C_Q = eQV_zz/h, where V_zz is the largest principal value in size of the electric field gradient at the nucleus, with the atoms at rest and no spin. η is that tensor's asymmetry, from 0 to 1, and near 1 the sign of C_Q means little. Q is 2.85783 for ²H, −25.58 for ¹⁷O, 772 for ¹¹⁵In, 107 for ⁷¹Ga and 122 for ⁶⁷Zn, in mb (Pyykkö, Mol. Phys. 116, 1328, 2018), the last good to 8%. The cores are frozen, so their polarisation is left out. The atoms described are any H, any hydroxyl's O, the nearest metal to any H on metal and, where electrons are trapped, the nearby metal or pair of metals whose spheres gain most s electrons in r²SCAN. Beside an H, those must also match the metals that hold the electrons in our DFT code. If that leaves no O or no metal, the most changed one is added, which is that within 4 Å whose 1s level the defect moves most, up or down. In, Ga and Zn count as bonded to O within 2.65, 2.35 and 2.5 Å, and to H within 2.45, 2.2 and 2.25, and H to O within 1.3.", "film's_making": "The film is modelled by 8 cubic, periodic and stoichiometric cells of 168 atoms, with no surface and no hydrogen of their own. A learned potential cooled each from a melt, at 30 K/ps from 1,900 to 700 K, at no pressure. Most compositions were cooled more slowly, but those like this one then tend to crystallise. r²SCAN relaxed the cells to zero pressure, though a cube keeps a shear stress of about 1 GPa, and aged them: it put a vacancy (neutral, and +2) or a proton at each O, or a hydride beside each metal atom, relaxed, undid that and relaxed again, and kept any form that was over 0.04 eV lower with no O–O or metal–metal bond. A wider search can still find lower ones. A sputtered or ALD film isn't made so, and its structure may differ.", "known_errors": "Against PySCF's r²SCAN with all electrons in 11 small molecules, the gradients at In, Ga and Zn were on average 10 to 12% too small with the usual potentials, and 2 to 4% with semicore ones, which free the next s and p shells. With either they were about 4% too small at O, and 3% too large at H. In four cells of amorphous InGaZnO₄, semicore potentials raised In's by 10%, Ga's by 9% and Zn's by 4%. No value here is corrected for that. In five defects' cells with the usual potentials, a cutoff of 600 eV or four k-points moved an element's in r²SCAN by under 1% on average. No larger cell was tried, and no second code has repeated a film.", "lab_check": "Against seven measured couplings of Zn, Ga and O in crystalline oxides and hydroxides, r²SCAN's median miss was 20%, which misses our bar of 15%, LAK's 20% and HSE06's 18%. r²SCAN's were 20 to 26% too small at three Ga, 43% at the one Zn, and up to 17% too large at three O. With semicore potentials, which we tried afterwards, its median miss was 18%. We found none at In or H, or in a film.", "series": "Quadrupole couplings: oxygen vacancies in amorphous In–Zn oxide (In:Zn = 2:1)", "cell": {"name": "cell 6, site 158", "atoms_with_no_defect": "In48 Zn24 O96", "side_Å": 13.01, "film's_density_g/cm³": 6.48}, "charge": "+2", "metals_about_the_vacant_site_in_the_perfect_film": "In3", "atoms_within_4_Å_of_the_defect_or_described_below,_by_their_numbers_in_this_cell,_xyz_in_Å": "the vacant site: 0.00 0.00 0.00; O 139: -1.29 -0.56 1.23; In 3: 0.50 0.45 1.99; O 137: 2.12 -0.15 0.88; In 1: -2.07 -1.33 -0.57; In 11: 2.62 0.12 -1.09; O 150: -0.87 2.10 1.86; Zn 55: -0.27 -0.69 -2.93; O 131: -0.65 -2.52 -1.56; O 94: 1.24 0.61 -2.71; O 134: -2.05 -0.03 -2.29; Zn 51: 1.05 -3.02 -0.67; O 143: 0.74 -3.10 1.24; In 15: -2.69 0.91 1.91; O 147: 2.41 -1.92 -1.55; O 78: -0.72 3.12 -1.38; Zn 54: -1.54 3.24 0.31; O 152: 1.28 -0.89 3.37; O 111: 2.86 2.22 -1.06; In 14: 2.60 -1.99 1.92; In 22: 1.24 3.04 -2.21", "about_this_form": ["A wider search in r²SCAN has since found a lower form at this site and charge.", "The film doesn't go back once this defect is undone, so its changes include a lasting rearrangement."], "nuclei": [{"nucleus": "¹⁷O of atom 78", "is": "the most changed O within 4 Å", "neighbours_(and_how_many_O_each_metal_has)": "Zn at 1.88 Å (4 O), In at 2.09 Å (5 O), In at 2.13 Å (6 O)", "from_the_defect_Å": 3.49, "in_the_perfect_film": "Zn at 1.97 Å (4 O), Zn at 2.08 Å (4 O), In at 2.12 Å (5 O), In at 2.23 Å (6 O)", "moved_from_there_Å": 0.45, "in_the_perfect_film_in_r²SCAN": {"C_Q_MHz": 1.88, "η": 0.85}, "C_Q_MHz": {"r²SCAN": 5.18, "LAK": 4.77, "HSE06": 5.47}, "η": {"r²SCAN": 0.37, "LAK": 0.36, "HSE06": 0.36}}, {"nucleus": "⁶⁷Zn of atom 54", "is": "the most changed metal within 4 Å", "neighbours": "O at 1.88, 1.91, 2.03 and 2.17 Å; nearest metal In at 3.05 Å", "from_the_defect_Å": 3.6, "in_the_perfect_film": "O at 1.97, 2.00, 2.01 and 2.01 Å; nearest metal Zn at 2.90 Å", "moved_from_there_Å": 0.13, "in_the_perfect_film_in_r²SCAN": {"C_Q_MHz": -15.8, "η": 0.26}, "C_Q_MHz": {"r²SCAN": 27.0, "LAK": 27.4, "HSE06": 27.7}, "η": {"r²SCAN": 0.91, "LAK": 0.9, "HSE06": 0.95}}], "other_atoms_within_4_Å": {"columns": "the atom (and its neighbours), its distance from the defect in Å, C_Q in MHz in the perfect film in r²SCAN, the same here in r²SCAN, LAK and HSE06, and η here in r²SCAN", "rows": ["O 139 (In3, was In3Zn) 1.87 -2.86 -3.39 -3.11 -3.65 0.96", "In 3 (5 O, was 6 O) 2.10 -308 -214 -210 -227 0.42", "O 137 (In3, was In4) 2.30 2.45 3.49 3.10 3.82 0.45", "In 1 (5 O) 2.53 -219 162 159 172 0.44", "In 11 (5 O) 2.84 133 213 210 224 0.24", "O 150 (In3Zn) 2.94 2.19 -1.34 -1.20 -1.38 0.76", "Zn 55 (4 O) 3.02 27.6 31.8 32.5 32.0 0.28", "O 131 (In2Zn2) 3.03 -2.40 3.44 3.27 3.63 0.80", "O 94 (In3Zn, was In2Zn) 3.04 2.89 1.94 1.85 2.01 0.92", "O 134 (In3Zn) 3.07 4.97 5.04 4.62 5.35 0.30", "Zn 51 (4 O) 3.26 -17.1 -10.4 -10.6 -10.7 0.30", "O 143 (In3Zn) 3.42 2.90 3.23 3.03 3.42 0.94", "In 15 (5 O, was 6 O) 3.42 176 203 200 214 0.30", "O 147 (In2Zn, was In2Zn2) 3.45 -2.26 4.86 4.55 5.09 0.30", "O 152 (In3Zn) 3.72 3.59 3.46 3.11 3.70 0.55", "O 111 (In4) 3.77 3.17 3.19 2.86 3.45 0.23", "In 14 (6 O) 3.80 -169 -174 -173 -183 0.98", "In 22 (6 O) 3.96 219 305 303 321 0.60"]}, "run_times": ["r²SCAN ground state, with core levels and field gradients, in VASP, 2 runs (167 to 168 atoms): 520 to 589 s each on 16 vCPUs (AMD EPYC, Intel Xeon).", "LAK ground state, with core levels and field gradients, in VASP (167 atoms): 601 s on 16 vCPUs (Intel Xeon).", "HSE06 ground state, with core levels and field gradients, in VASP (167 atoms): 2,451 s on 16 vCPUs (Intel Xeon)."]}